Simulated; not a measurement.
{"material": "amorphous Al₅₃Ge₃₆Sr₁₁ oxide", "nominal_atomic_percent": {"Al": 20.19, "Ge": 13.71, "O": 61.9, "Sr": 4.19}, "how_its_cells_were_made": "The learned potential PET-MAD-S 1.6 cooled 6 melts of about 99 atoms (starting temperature 3300 to 3700 K) at 72 to 81 K/ps, with its pressure corrected to DFT's, to 45% of their starting temperature, and then to 300 K in a few ps. VASP, in r²SCAN+rVV10 without spin, then relaxed each glass's atoms and volume at 0 K. Springs kept the hot anions from pairing. So fast a quench leaves more disorder than a real glass has, and the composition may really crystallise or unmix.", "cell": "Number 2 of 6. One cell's values scatter about the glass's.", "atoms_in_the_cell": {"Al": 20, "Ge": 13, "O": 60, "Sr": 4}, "structure": {"method": "A learned potential's quench, last relaxed in r²SCAN+rVV10 by our DFT code.", "cubic_cell_side_angstrom": 10.68, "positions_angstrom": {"Al": [[6.43, 4.87, 6.03], [0.26, 9.5, 5.8], [0.11, 3.9, 6.17], [4.98, 7.41, 8.65], [9.04, 2.96, 8.82], [3.2, 4.67, 5.77], [0.43, 2.63, 3.34], [0.31, 5.6, 2.3], [8.32, 6.85, 1.72], [0.76, 9.54, 10.36], [8.98, 5.26, 4.54], [5.56, 10.19, 8.15], [0.65, 3.91, 0.17], [7.62, 5.75, 8.78], [8.46, 8.57, 4.18], [6.84, 7.91, 6.25], [8.52, 4.24, 0.53], [7.55, 0.59, 10.29], [3.24, 6.92, 1.86], [10.43, 6.6, 10.04]], "Ge": [[2.32, 1.48, 0.81], [2.55, 6.43, 9.68], [4.91, 1.63, 10.15], [0.25, 10.39, 2.72], [2.84, 9.91, 4.43], [8.04, 8.39, 9.38], [8.23, 1.54, 2.37], [4.27, 7.01, 4.58], [9.93, 0.06, 8.36], [5.31, 2.58, 7.22], [9.48, 7.03, 6.87], [3.17, 2.1, 4.7], [4.02, 9.56, 0.28]], "O": [[5.52, 8.58, 7.41], [3.78, 0.65, 3.88], [2.92, 6.32, 5.37], [8.89, 7.53, 0.09], [4.49, 2.81, 8.81], [1.16, 7.77, 9.98], [9.81, 3.15, 10.4], [10.08, 2.9, 7.43], [9.61, 9.35, 9.39], [10.17, 3.75, 4.46], [1.43, 1.99, 4.69], [9.87, 5.42, 6.16], [2.39, 10.41, 0.3], [1.15, 5.29, 9.68], [6.96, 1.35, 3.51], [8.23, 3.19, 1.91], [5.28, 10.67, 0.71], [1.59, 6.69, 2.3], [3.94, 2.17, 0.9], [6.94, 9.82, 9.42], [1.72, 9.52, 3.19], [4.28, 0.25, 9.14], [1.8, 3.99, 6.53], [6.09, 0.88, 7.26], [0.19, 8.03, 6.69], [5.78, 6.72, 5.36], [6.58, 2.02, 10.34], [3.61, 3.7, 4.2], [6.92, 3.24, 6.83], [3.99, 8.41, 9.67], [8.19, 0.3, 1.17], [7.12, 6.0, 7.17], [3.46, 6.0, 0.39], [3.87, 1.84, 6.31], [3.9, 8.56, 1.71], [10.59, 9.71, 1.2], [4.45, 6.3, 3.0], [1.91, 10.09, 5.87], [10.08, 5.43, 0.69], [3.64, 6.31, 8.32], [1.69, 2.58, 10.33], [7.4, 5.48, 1.18], [10.03, 9.47, 4.19], [0.78, 3.88, 2.05], [9.84, 1.22, 3.2], [9.91, 0.01, 6.64], [7.75, 8.2, 2.65], [7.89, 4.21, 9.45], [8.2, 8.28, 7.54], [9.48, 6.11, 3.05], [6.63, 7.09, 9.45], [1.31, 1.33, 2.21], [4.17, 8.78, 4.54], [4.78, 4.33, 6.5], [0.83, 0.15, 9.06], [7.34, 4.65, 4.54], [8.67, 1.18, 8.94], [7.2, 9.35, 5.15], [8.5, 7.18, 5.29], [9.38, 6.33, 8.6]], "Sr": [[5.86, 9.87, 2.97], [7.94, 1.23, 5.72], [2.1, 1.96, 7.97], [5.83, 4.18, 2.61]]}}, "density": {"method": "The volume that VASP's r²SCAN+rVV10 gave after the learned potential's quench.", "known_error": "It was 4% from the measured density (root mean square) in 45 oxide glasses and dense films.", "g_per_cm3": 3.81}, "thermal_conductivity": {"method": "Calculated by the harmonic theory of Allen and Feldman, in r²SCAN+rVV10 without spin, by our plane-wave PAW DFT code. That relaxed the cell's atoms again at its volume, to 0.003 eV/Å, and found its force constants by perturbation theory, at 500 eV and Γ. They were interpolated to 4×4×4 wavevectors, with the long-ranged forces of the Born charges. A mode's diffusivity sums its couplings to the others by the heat flux, and we gave that sum's delta function a Gaussian's standard deviation of 1.4 meV, which is four spacings of the lower half of the modes. The modes have Bose–Einstein statistics, and the structure is frozen at every temperature. Anharmonicity, the long free paths of sound waves, any electrons' heat and a film's interfaces are left out.", "known_error": "It usually reads low, and it failed its check on films. For about 55 bulk oxide glasses at room temperature, it gave a median 0.8 of the measured value, and 0.65 to 1.1 for eight in ten. About a quarter of those were measured as diffusivities, which we multiplied by our own heat capacities. For 19 oxide and nitride films the median was 0.8 too, but that range was 0.5 to 1.6, and it predicted the changes between one laboratory's films no better than assuming none. In–Zn and In–Ga–Zn oxides read 0.45 to 0.75, and no oxide of Hf or Zr could be checked. Other temperatures are nearly unchecked, and the cold values can be much lower still, as Si₃N₄'s was at 100 K.", "at_300_k_w_per_m_k": 0.835, "along_x_y_and_z_at_300_k_w_per_m_k": [0.787, 0.881, 0.836], "by_temperature_w_per_m_k": {"100 K": 0.408, "150 K": 0.572, "200 K": 0.689, "250 K": 0.773, "300 K": 0.835, "400 K": 0.915, "500 K": 0.961, "600 K": 0.989}}, "dielectric_response": {"method": "Perturbation theory in r²SCAN+rVV10 by our DFT code, on a shifted 2×2×2 mesh, with the ions' part from the harmonic modes at Γ. One soft mode can dominate that part in a cell.", "known_error": "These weren't themselves checked against measurements. In 356 oxide cells both constants were a median 2% above those of a method in VASP, whose static constant erred by about 25% against measured oxides. That one was 1.6 to 1.8 times too high for five of nine films with much La or Zr, and only 0.4 to 0.6 of the four highest measured constants, those of Nb₂O₅, SrTa₂O₆, LaLuO₃ and a bismuth borate.", "electronic_dielectric_constant": 2.91, "static_dielectric_constant": 9.26, "mean_born_charges_e": {"Al": 2.75, "Ge": 3.29, "O": -1.79, "Sr": 2.49}}, "run_times": ["r²SCAN+rVV10 relaxation, perturbation theory with a field and Allen–Feldman sums in our DFT code (97 atoms): 394 s on 16 vCPUs (AMD EPYC)."]}